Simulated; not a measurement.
{"formula": "CeEuV2O8", "space_group": "I-4m2", "property": "magnetic ground state among collinear orders", "method": {"name": "r²SCAN", "program": "dft", "known_error": "On compounds of Ce, Yb and the actinides in our tests, it told rightly whether a magnet has a net moment or is an antiferromagnet in 29 of 41, and gave moments to 30 of 43 that have no magnetic order. Its competing phases and elements may have used any of our builds. Put on one zero, their energies agreed within 0.13 meV per atom in nine of ten, but about one magnetic run in fifty ended in another state."}, "notes": ["The moments are spins alone, and a site's is that within a sphere whose radius is about 0.4 of its atom's shortest bond.", "The polarisation is averaged over about 0.1 eV.", "r²SCAN leaves the 4f electron of trivalent Ce at the Fermi level, which can make an insulator a metal. A partly filled 4f shell has several states in r²SCAN, and a calculation can end in one that is up to 0.1 eV per atom above the lowest. r²SCAN can make the volume of a compound of divalent Eu 5% too small. It also binds trivalent Eu too weakly, by about 0.6 eV for each Eu atom beyond its usual error, in our test against measurement.", "r²SCAN can give a metal moments that are too large, or that the real one lacks, and can choose the wrong order.", "The moment on Ce is the spin alone, without the orbital moment, which opposes the spin and is usually larger."], "caution": "Some of these results are doubtful; see the notes after them.", "structure": {"cell": {"a": 7.315, "c": 6.425}, "sites": [["Ce", "2a", 0, 0, 0], ["Eu", "2c", 0, 0.5, 0.25], ["V", "2b", 0, 0, 0.5], ["V", "2d", 0, 0.5, 0.75], ["O", "8i", 0.1782, 0, 0.6721], ["O", "8i", 0.3178, 0, 0.0831]], "relaxed_in": "r²SCAN", "starting_structure": "a calculated one, made by putting other elements into a structure from the Materials Project or the Crystallography Open Database and relaxing it with the learned potential PET-OMat"}, "values": {"magnetic_order": "ferromagnetic", "kind_of_order_is_decided_in_this_method": false, "net_moment_μB_per_formula_unit": 7.0, "magnetisation_T": 0.47, "site_moments_μB": {"Ce": 0.58, "Eu": 6.24}, "spin_polarisation_at_fermi_level_percent": 100, "whole_band_gap_of_the_insulating_spin_eV": 3.5, "list_of_orders_from_another_structure_or_filling": [{"order": "spins opposed in half of the Ce–Eu pairs at 3.99 Å and half of the Ce–Ce pairs at 6.09 Å", "energy_meV_per_magnetic_atom": -38}, {"order": "Ce opposed to Eu (spins opposed in all of the Ce–Eu pairs at 3.99 Å and none of the Ce–Ce pairs at 6.09 Å)", "energy_meV_per_magnetic_atom": -16.5}, {"order": "spins opposed in half of the Ce–Eu pairs at 3.99 Å and all of the Ce–Ce pairs at 6.09 Å", "energy_meV_per_magnetic_atom": -16.3}, {"order": "parallel spins", "energy_meV_per_magnetic_atom": 0}]}, "ground_state": {"method": "r²SCAN", "program": "dft", "energy_above_hull_meV_per_atom": 0}, "notes_on_the_results": {"notes": ["By their coarse meshes of k-points, the list's energies can be several meV off.", "Its Eu has a moment of about 6 μB, which marks it as trivalent, or nearly so. The real trivalent ion has no moment in its ground state, since its orbital moment, which is left out here, cancels its spin. r²SCAN also puts its one empty majority-spin 4f level at or just above the Fermi level, which closes any real gap or makes it far too narrow.", "The magnetic order is undecided, since the lowest states are too close to rank with confidence. One of them has opposed spins and no net moment, and the values are for another.", "This is the lowest state found from 17 collinear starts. The list's distances and energies, per Ce or Eu atom, are from rougher runs with fewer k-points, on the structure to which parallel spins first relaxed. With the two compared states relaxed and with the full k-points, the best other state lies 1.3 meV per Ce or Eu atom higher. The list leaves out further states, from −8.3 up.", "Parallel spins gain 30 meV per Ce or Eu atom on leaving the crystal's symmetry, under which the electrons share a degenerate level's orbitals equally. That comes from filling some of those orbitals rather than others, together with the distortion, and mostly from the filling if the atoms hardly move.", "Spin–orbit coupling, which the search of orders leaves out, splits an f shell's levels by itself, so the real crystal may gain nothing by distorting.", "The list is from before parallel spins gained 30 meV per Ce or Eu atom, so its differences hold much of that gain, and aren't couplings of the spins.", "The ground state's Fermi level lies less than 0.1 eV above a gap of about 0.5 eV, with 1 electron between them for every 12 atoms, and less than 0.1 eV below a gap of about 0.7 eV, with 1 hole between them for every 12 atoms. It is a half-metal, with its gap in the minority spin. r²SCAN puts europium's filled 4f states too high, which often closes a gap, and then makes its magnetic order and spin polarisation unreliable. In that functional the crystal's electrons nearly fill whole bands, so the real one may well be a semiconductor."]}}